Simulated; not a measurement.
{"formula": "Nb12GaSn3", "space_group": "Pmmm", "property": "Mössbauer parameters", "of": {"nucleus": "119Sn"}, "method": {"name": "r²SCAN", "program": "dft", "known_error": "In our tests its isomer shifts missed 27 measured ones by 0.12 mm/s on average, and its splittings were typically a quarter off, and too large for tin(II)."}, "notes": ["The parameters are for atoms at rest. Velocities are for the γ ray of 23.87 keV. The splitting has the sign of eQVzz, for the excited level's tabulated quadrupole moment Q of −132 mb (Stone, IAEA, INDC(NDS)-0833, 2021). A site's number counts its element's sites in the structure's order.", "The isomer shift is against CaSnO₃ or SnO₂, from the density at the nucleus by a straight line that is fitted to the measured shifts of 27 sites. How well it ranks similar crystals hasn't been tested.", "Spin–orbit coupling is left out, which can move the gradients at and beside Sn. In our tests it moved some heavy elements' by next to nothing, and Bi's in Bi₂Se₃ by over half."], "values": {"sites": {"Sn1": {"isomer_shift_mm_per_s": 1.4, "quadrupole_splitting_mm_per_s": -0.25, "Vzz_1e21_V_per_m2": 2.97, "asymmetry": 0.31, "Vzz_axis": "along c"}, "Sn2": {"isomer_shift_mm_per_s": 1.41, "quadrupole_splitting_mm_per_s": -0.01, "Vzz_1e21_V_per_m2": 0.116, "asymmetry": 0.13, "Vzz_axis": "along c"}}, "mean_isomer_shift_mm_per_s": 1.4}, "structure": {"cell": {"a": 5.277, "b": 5.271, "c": 10.526}, "sites": [["Nb", "2i", 0.2623, 0, 0], ["Nb", "2j", 0.2456, 0, 0.5], ["Nb", "2r", 0, 0.5, 0.1198], ["Nb", "2r", 0, 0.5, 0.3731], ["Nb", "4v", 0.5, 0.2522, 0.2424], ["Ga", "1f", 0.5, 0.5, 0], ["Sn", "1h", 0.5, 0.5, 0.5], ["Sn", "2q", 0, 0, 0.2496]], "relaxed_in": "r²SCAN", "starting_structure": "a calculated one from the Alexandria database"}, "ground_state": {"method": "r²SCAN", "program": "dft", "energy_above_hull_meV_per_atom": 19, "magnetic_order": "none"}, "notes_on_the_results": {"notes": ["By Löwdin's projections, Sn1's valence shell holds 1.19 s and 3.01 p electrons, of which the p orbital along the axis of Vzz holds 0.99 electrons, and the two across it 1.01 each on average; Sn2's valence shell holds 1.18 s and 3.00 p electrons, of which the p orbital along the axis of Vzz holds 1.00 electrons, and the two across it 1.00 each on average. These counts move charge from anions to cations, so they compare only between sites with like neighbours, and to about 0.03 electron. In our tests an imbalance of under 0.2 electron followed the gradient poorly. In a few test crystals an s electron was worth about +3.6 mm/s of shift, and a p electron −0.4."]}, "run_times": {"this_property": ["r²SCAN single point with electric field gradients, 2 runs (16 atoms): 10 s (294 k-points) and 20 s (648 k-points) on 16 vCPUs (AMD EPYC).", "r²SCAN single point (16 atoms, 294 k-points): 19 s on 16 vCPUs (AMD EPYC).", "Together these used 13 vCPU-minutes."]}}